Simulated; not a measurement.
{"formula": "Pd7SnBi2As2", "space_group": "I4/mmm", "property": "electric field gradients and quadrupole couplings", "method": {"name": "r²SCAN", "program": "dft", "known_error": "In our tests on 74 crystals, 83 quadrupole couplings of various elements lay typically 10% from the measured ones, and within 25% four times in five, though small ones can be far off."}, "notes": ["The gradients are for atoms at rest. Vzz is the tensor's principal value of largest size. A coupling is the size of eQVzz/h, for the isotope's tabulated quadrupole moment Q (Stone, IAEA, INDC(NDS)-0833, 2021, and for Bi arXiv:2503.19488). A site's number counts its element's sites in the structure's order. The gradients are calculated with harder PAW data than usual, which can change the gradients at elements other than Bi by about a tenth.", "Spin–orbit coupling is left out, which can move the gradients at and beside Sn and Bi. In our tests it moved some heavy elements' by next to nothing, and Bi's in Bi₂Se₃ by over half."], "caution": "Some of these results are doubtful; see the notes after them.", "structure": {"cell": {"a": 3.962, "c": 30.426}, "sites": [["Pd", "2a", 0, 0, 0], ["Pd", "4e", 0, 0, 0.1956], ["Pd", "8g", 0, 0.5, 0.0679], ["Sn", "2b", 0, 0, 0.5], ["Bi", "4e", 0, 0, 0.2877], ["As", "4e", 0, 0, 0.1157]], "relaxed_in": "r²SCAN", "starting_structure": "a calculated one from the Alexandria database"}, "values": {"sites": {"Pd1": {"Vzz_1e21_V_per_m2": null}, "Pd2": {"Vzz_1e21_V_per_m2": null}, "Pd3": {"Vzz_1e21_V_per_m2": null}, "Sn": {"Vzz_1e21_V_per_m2": 1.96, "asymmetry": 0.09}, "Bi": {"Vzz_1e21_V_per_m2": -10.8, "asymmetry": 0.05, "Vzz_axis": "along c (towards a neighbouring Pd)", "isotope": "209Bi", "quadrupole_coupling_size_MHz": 111, "highest_NQR_line_MHz": 18.4}, "As": {"Vzz_1e21_V_per_m2": -9.48, "asymmetry": 0.0, "isotope": "75As", "quadrupole_coupling_size_MHz": 71.3, "highest_NQR_line_MHz": 35.6}}}, "ground_state": {"method": "r²SCAN", "program": "dft", "energy_above_hull_meV_per_atom": 34, "magnetic_order": "none"}, "notes_on_the_results": {"notes": ["In 10²¹ V/m², Vzz comes out as −7.02 (asymmetry 0.00) at Pd1, −7.0 (asymmetry 0.00) at Pd2 and +3.35 (asymmetry 0.89) at Pd3. That isn't given as a value, since it's what is left of large parts that cancel, on which our codes have disagreed.", "By Löwdin's projections, Bi's p orbital along the axis of Vzz holds 1.04 electrons, and the two across it 1.02 each on average. These counts move charge from anions to cations, so they compare only between sites with like neighbours, and to about 0.03 electron. In our tests an imbalance of under 0.2 electron followed the gradient poorly.", "At Sn and As, a coarser mesh of k-points may change the gradient by up to a quarter, or by 0.04 × 10²¹ V/m² where it is small.", "Where the asymmetry is near 1, Vzz's sign and axis say little.", "The remaining notes are on the crystal's structure and ground state.", "The crystal's relaxation moved far from the starting structure.", "The crystal's relaxation began in space group C2/m with 12 atoms in the primitive cell, and ended within 0.03 Å of the higher symmetry of space group I4/mmm."]}, "run_times": {"this_property": ["r²SCAN single point with electric field gradients, 2 runs (12 atoms, 800 eV cutoff): 63 s (405 k-points) and 2.0 min (864 k-points) on 16 vCPUs (Intel Xeon).", "r²SCAN single point (12 atoms, 405 k-points): 24 s on 16 vCPUs (AMD EPYC).", "Together these used 55 vCPU-minutes."]}}